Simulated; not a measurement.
{"formula": "FeSbS", "space_group": "P2_1/c", "property": "lattice thermal conductivity", "of": {"temperature_K": 600}, "method": {"name": "the phonons' Boltzmann equation with three-phonon, four-phonon and isotope scattering, and wave-like tunnelling between branches, on forces from r²SCAN", "program": "The DFT code, phono3py 4.13 and FourPhonon 1.3, with our own scripts for the force constants", "known_error": "In our test of r²SCAN near 300 K on 44 crystals that are bonded in three dimensions, it lay typically 13% above single crystals' measured values and 50% above polycrystals', and one in ten was off by a factor of 2."}, "notes": ["The conductivity is a mean over directions, for the perfect lattice as it is at 0 K, whether or not that survives to this temperature.", "The force constants were fitted to the forces in 118 randomly displaced supercells, with Born charges found by perturbation theory with r²SCAN.", "The strongest bonds set the cubic forces' share, which says little of a loosely held atom.", "The carriers' medians are weighted by the heat that each mode carries, and that of the free path needn't be the product of the other two. These medians follow whichever modes still carry the heat, so more scattering can raise them.", "Branches are counted from the lowest at each wavevector.", "The phonons' mesh has 729 wavevectors, and a listed mode's share of the heat is that of all its equivalent wavevectors together. The modes nearest Γ also stand for the longer waves that the mesh misses, so their shares, and those of the lowest frequencies, depend on the mesh.", "Tunnelling between branches is in the conductivity, and is left out of the shares of the heat and of the medians.", "The grains' walls are taken to scatter every phonon. The values by axis within one grain have the bulk crystal's tunnelling.", "Wavevectors q are in the reciprocal axes of the conventional cell.", "The values leave out spin–orbit coupling."], "caution": "The crystal's structure or ground state is in some doubt; see the notes after the results.", "values": {"conductivity_W_per_m_K": 7.7, "conductivity_by_axis_W_per_m_K": {"a": 8.2, "b": 7.2, "c": 8.3}, "principal_conductivities_W_per_m_K": [7.2, 7.3, 8.7], "isotopically_pure_conductivity_W_per_m_K": 7.8, "conductivity_in_100_nm_grains_W_per_m_K": 4.6, "conductivity_by_axis_within_one_100_nm_grain_W_per_m_K": {"a": 4.7, "b": 4.6, "c": 4.8}, "frequency_below_which_heat_is_carried_in_100_nm_grains_cm-1": {"50%": 86, "90%": 172}, "percent_of_heat_by_the_lowest_three_branches_in_100_nm_grains": 74, "lattice_thermal_diffusivity_mm2_per_s": 3.2, "isochoric_heat_capacity_MJ_per_m3_K": 2.43, "heat_carriers": {"median_free_path_nm": 52, "median_speed_km_per_s": 3.4, "median_lifetime_ps": 14, "percent_of_heat_capacity_that_carries_half_the_heat": 0.68}, "frequency_below_which_heat_is_carried_cm-1": {"50%": 65, "90%": 138}, "percent_of_heat_by_frequency_cm-1": {"0 to 25": 8, "25 to 50": 28, "50 to 75": 21, "75 to 100": 19, "100 to 125": 12, "125 to 150": 4, "150 to 175": 2, "175 to 200": 0, "200 to 225": 2, "over 225": 4}, "percent_of_heat_by_branch": {"1": 34, "2": 22, "3": 27, "4": 3, "5": 2, "6": 1, "7 to 36": 10}, "modes_that_carry_the_most_heat": [{"branch": 3, "at": "q = (1/9, 0, −1/9)", "equivalent_wavevectors": 2, "frequency_cm-1": 44, "speed_km_per_s": 5.8, "lifetime_ps": 76, "percent_of_heat": 3.7}, {"branch": 3, "at": "q = (1/9, 0, 0)", "equivalent_wavevectors": 2, "frequency_cm-1": 41, "speed_km_per_s": 6.1, "lifetime_ps": 50, "percent_of_heat": 2.5}, {"branch": 3, "at": "q = (0, 0, 1/9)", "equivalent_wavevectors": 2, "frequency_cm-1": 42, "speed_km_per_s": 6.1, "lifetime_ps": 47, "percent_of_heat": 2.4}, {"branch": 1, "at": "q = (0, 0, 1/9)", "equivalent_wavevectors": 2, "frequency_cm-1": 24, "speed_km_per_s": 3.6, "lifetime_ps": 120, "percent_of_heat": 2.2}, {"branch": 3, "at": "q = (0, 1/9, 0)", "equivalent_wavevectors": 2, "frequency_cm-1": 40, "speed_km_per_s": 6.2, "lifetime_ps": 36, "percent_of_heat": 1.9}, {"branch": 3, "at": "q = (1/9, 1/9, 0)", "equivalent_wavevectors": 4, "frequency_cm-1": 55, "speed_km_per_s": 5.9, "lifetime_ps": 23, "percent_of_heat": 1.9}, {"branch": 1, "at": "q = (0, 1/9, 0)", "equivalent_wavevectors": 2, "frequency_cm-1": 22, "speed_km_per_s": 3.4, "lifetime_ps": 110, "percent_of_heat": 1.8}, {"branch": 1, "at": "q = (1/9, 1/9, −1/9)", "equivalent_wavevectors": 4, "frequency_cm-1": 36, "speed_km_per_s": 3.7, "lifetime_ps": 53, "percent_of_heat": 1.7}], "heat_capacity_weighted_anharmonic_linewidth_percent_of_frequency": 0.96, "cubic_forces_at_classical_thermal_displacements_percent_of_harmonic": 18, "four_phonon_percent_of_heat_carrying_phonons_scattering": 3, "tunnelling_percent_of_conductivity": 2}, "structure": {"cell": {"a": 6.018, "b": 5.908, "c": 5.996, "beta": 112.19}, "sites": [["Fe", "4e", 0.1986, 0.0169, 0.1972], ["Sb", "4e", 0.3527, 0.6319, 0.1305], ["S", "4e", 0.1415, 0.137, 0.8288]], "relaxed_in": "r²SCAN", "starting_structure": "a measured one from the Crystallography Open Database"}, "ground_state": {"method": "r²SCAN", "program": "dft", "energy_above_hull_meV_per_atom": 114, "magnetic_order": "none"}, "notes_on_the_results": {"notes": ["The direction of the lowest principal value lies along b.", "The conductivity would be 4% higher without four-phonon scattering, and unchanged in the relaxation-time approximation.", "Our own correction for the longest sound waves, which phono3py's mesh samples poorly, gives 14% of the conductivity.", "Tunnelling isn't calculated again for the mean values without four-phonon scattering, with one isotope of each element and in grains, but is held at 0.15 W/(m K).", "By the fitted force constants, the lowest optical mode at Γ is 109 cm⁻¹, with 90% of its kinetic energy on Sb; and the lowest mode of the waves that double the cell, at q = (1/2, 0, 0), is 84 cm⁻¹, moving the atoms mostly along c, with 60% of its kinetic energy on Sb, 23% on Fe and 17% on S.", "A separate calculation of its harmonic spectrum, by frozen waves, found no imaginary mode at its own wavevectors.", "The remaining notes are on the crystal's structure and ground state.", "Without spin–orbit coupling, a narrow gap in r²SCAN of a compound of Sb, Te, Hg or Tl can be too wide as well as too narrow."]}, "run_times": {"this_property": ["Drawing of randomly displaced supercells: 2 s on 4 vCPUs (AMD EPYC).", "r²SCAN single point, 94 runs: from 8 s (48 atoms, 2×2×2 k-mesh) to 37 s (60 atoms, 16 k-points) on 16 vCPUs (AMD EPYC), summing to 27 min.", "r²SCAN single point, 28 runs (36 atoms): from 17 s (2×2×2 k-mesh) to 37 s (12 k-points) on 4 vCPUs (AMD EPYC), summing to 12 min.", "r²SCAN DFPT permittivity and Born charges with their ground state (12 atoms, 120 k-points, further k-points of its own for the field's response): 25 s on 16 vCPUs (AMD EPYC).", "phono3py and FourPhonon, phonon Boltzmann transport with three-phonon scattering and randomly sampled four-phonon processes, after a fit of force constants to given forces (12 atoms, 729 three-phonon q-points): 6.5 min on 16 vCPUs (AMD EPYC).", "Together these used 9.7 vCPU-hours."]}}